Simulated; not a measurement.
{"formula": "Ba2BiScO6", "space_group": "Fm-3m", "property": "electronic permittivity and Born charges", "method": {"name": "HSE06 perturbation theory, with the ions held, on the structure from r²SCAN", "program": "dft", "known_error": "In our tests of HSE06 on 19 crystals without moments, the electronic permittivity was typically 2% from the measured one, and at worst 35% too low."}, "notes": ["The indices and the reflectance, at normal incidence, hold well below the gap and above the vibrations, and the polarisability is by Clausius and Mossotti's relation.", "Tensors have x along a and y in the plane of a and b, and a Born tensor is that of the atom at its site's listed position, with a row for each direction of the field.", "The structure's stability wasn't tested in HSE06.", "The values leave out spin–orbit coupling.", "The remaining notes are on the crystal's structure and ground state.", "The gap in r²SCAN is typically 20 to 30% too narrow, by our tests."], "structure": {"cell": {"a": 8.383}, "sites": [["Ba", "8c", 0.25, 0.25, 0.25], ["Bi", "4a", 0, 0, 0], ["Sc", "4b", 0.5, 0.5, 0.5], ["O", "24e", 0.2499, 0, 0]], "relaxed_in": "r²SCAN", "starting_structure": "a calculated one from the Alexandria database"}, "values": {"electronic_permittivity": 4.33, "refractive_index": 2.08, "principal_refractive_indices": [2.08, 2.08, 2.08], "birefringence": 0.0, "reflectance_below_the_gap": 0.123, "electronic_polarisability_Å3_per_formula_unit": 18.5, "electronic_permittivity_tensor": [[4.33, 0, 0], [0, 4.33, 0], [0, 0, 4.33]], "born_charges_e": [{"site": "Ba", "mean": 2.73}, {"site": "Bi", "mean": 5.02}, {"site": "Sc", "mean": 4.72}, {"site": "O", "mean": -2.53, "tensor": [[-3.7, 0, 0], [0, -1.95, 0], [0, 0, -1.95]]}]}, "ground_state": {"method": "r²SCAN", "program": "dft", "energy_above_hull_meV_per_atom": 0, "magnetic_order": "none"}, "run_times": {"this_property": ["HSE06 single point (10 atoms, 3×3×3 k-mesh): 6 s on 16 vCPUs (AMD EPYC).", "HSE06 DFPT permittivity and Born charges with their ground state (10 atoms, 3×3×3 k-mesh, further k-points of its own for the field's response): 41 s on 16 vCPUs (AMD EPYC).", "Together these used 13 vCPU-minutes."]}}